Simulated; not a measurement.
{"formula": "V12FeGe3", "space_group": "Pmmm", "property": "magnetic moments under pressure", "method": {"name": "r²SCAN, from cells of slightly less and more volume with the shape and atoms relaxed, at 0 K", "program": "dft", "known_error": "In our tests of r²SCAN on three strongly magnetic metals, the net moment's fall with pressure was within 12% of the measured one in two of them, but three times too small in YFe₂, and in 29 crystals whose d ln m/d ln V was 1 or more, another meta-GGA found no magnetic order in half, and typically differed by a factor of two in the rest."}, "notes": ["The remaining notes are on the crystal's structure and ground state.", "r²SCAN puts the magnetic metals Cr, Fe and Co too low in energy beside many of their compounds, so one that has been made can seem unstable, most of all where that element is among its competing phases.", "r²SCAN can give a metal moments that are too large, or that the real one lacks, and can choose the wrong order."], "values": {"log_moment_slope_with_log_volume": 6.82, "hydrostatic_bulk_modulus_GPa": 189}, "structure": {"cell": {"a": 4.707, "b": 4.708, "c": 9.436}, "sites": [["V", "2m", 0, 0.2555, 0], ["V", "2n", 0, 0.2462, 0.5], ["V", "2s", 0.5, 0, 0.1165], ["V", "2s", 0.5, 0, 0.3699], ["V", "4x", 0.2551, 0.5, 0.2454], ["Fe", "1f", 0.5, 0.5, 0], ["Ge", "1h", 0.5, 0.5, 0.5], ["Ge", "2q", 0, 0, 0.2503]], "relaxed_in": "r²SCAN", "starting_structure": "a calculated one from the Alexandria database"}, "ground_state": {"method": "r²SCAN", "program": "dft", "energy_above_hull_meV_per_atom": 7, "magnetic_order": "ferrimagnetic"}, "notes_on_the_results": {"notes": ["With 2% less and more volume (steps of 0.02 in ln V), and the shape and atoms relaxed, in the same magnetic order, the pressure changes by +3.94 and −3.63 GPa, which is a bulk modulus of 189 GPa. Each 1% of volume changes a by 0.36%, b by 0.32% and c by 0.32%.", "The integral of the spin density's size, which is 0.26 μB per atom, changes by −14.21% when squeezed and by +13.07% when stretched, so d ln m/d ln V is 6.82. The net moment changes by −0.192 and +0.196 μB per formula unit."]}, "run_times": {"this_property": ["r²SCAN relaxation in a fixed cell, 6 runs (16 atoms, 448 k-points, spin-polarised): from 46 s (2 steps) to 3.6 min (4 steps) on 16 vCPUs, summing to 12 min."]}}